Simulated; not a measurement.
{"material": "amorphous SiO₂/largely crystalline HfO₂ with an oxide layer of 75% Li and 25% Ga", "family": "dipole layers between amorphous silica and largely crystalline hafnia", "design": {"dopant": "Li", "codopant": "Ga", "share": 25}, "added_cations_1e14_per_cm2": {"Ga": 1.81, "Li": 5.44}, "method": "Learned potentials made this structure. NEP89 quenched the two films, and PET-MAD relaxed them, and then, with every mass set to 25 u, melted the middle of the stack at 5000 K, held it at 3200 K for 4.5 ps, cooled it to 1400 K in 9 ps and then to 100 K, and relaxed it. r²SCAN at 500 eV (PAW, Γ point, dipole correction) then relaxed it for up to 12 steps, towards 0.12 eV/Å. Atoms tagged 0 stayed where the potentials put them, and those tagged 2 moved as one body. The undoped stacks' and crystalline oxides' values were calculated beforehand in the DFT code, with the same PAW files. A threshold shift is the vacuum step of a blank, which is the same stack with a layer of HfO₂, less this stack's.", "check_against_measurements": "This method missed its check: for six elements, differences between mean shifts were 0.32 V off, where 0.25 was allowed and predicting no change gives 0.44. That supports a large change's direction, and not its size. The other quantities are unchecked. No measured shift was compared for Ga. No measured shift was compared for Li.", "limits": "There is no silicon channel, gate metal or fixed charge, and the layer was put at the interface by hand. The potentials have no explicit long-range electrostatics. PET-MAD's energies favour large dipoles more than r²SCAN's do, so it probably exaggerates differences between layers. The slab's free faces can set its gap. The melt's height is fixed by an assumed volume for each oxide, which the added thickness mostly repeats.", "note": "This is one small glass. Its step scatters from glass to glass by 0.6 to 1.2 V, depending on the layer, so only the mean of many is a prediction. A state's shares are as the DFT code divides it among the atoms, and another division would give other shares.", "zero_of_the_shifts": "The blank only adds HfO₂ to HfO₂, which should shift nothing, yet its vacuum step lies 0.26 ± 0.05 V from that of the stack with no layer, for an unknown cause. So the zero of these shifts is unsure by about that much, and those from the blank were mostly more negative than the measured ones.", "threshold_shift_of_all_cells_V": {"mean": -0.715, "standard_error": 0.075, "cells": 126, "mean_from_the_stack_with_no_layer": -0.449}, "r2SCAN": {"vacuum_step_hafnia_less_silica_eV": -0.149, "slab_gap_eV": 3.257, "highest_filled_state_shares": {"O": 0.94, "Si": 0.02, "Hf": 0.02, "Ga": 0.0, "Li": 0.02}, "lowest_empty_state_shares": {"O": 0.54, "Si": 0.05, "Hf": 0.04, "Ga": 0.34, "Li": 0.03}, "threshold_shift_V": -0.996, "largest_force_left_eV_per_angstrom": 0.112, "dopants": {"Ga": {"effective_coordination_number": 3.44, "oxygen_bond_angstrom": 1.805, "share_of_its_oxygens_on_Si": 0.5, "share_of_its_oxygens_on_Hf": 0.33}, "Li": {"effective_coordination_number": 2.82, "oxygen_bond_angstrom": 1.947, "share_of_its_oxygens_on_Si": 0.69, "share_of_its_oxygens_on_Hf": 0.5}}, "Si_O_Si_bridges": 42, "oxygens_on_one_Si": 12, "O_O_bonds": 0}, "structure_from_the_learned_potentials": {"cell_angstrom": [10.5, 10.5, 28.0], "elements": "O O O O O O O O O Si O O Si Si O Si Si Si O O O O O O O Si O O O O O Si O O O O O O O O O O Si Si Si O Si O O O Si O O O Si Si O O Si Si Si O Si O Si Si O O Si O Si Si O Hf O O Hf Hf Hf O O Hf Hf O O O O Hf O O O O Hf Hf Hf Hf Hf O O O O Hf Hf O O O Hf O Hf O O O Hf Hf O O Hf O O Hf O Hf O O O Hf Hf O O O O O O Hf O O O O O O O O O O O O O Ga Li Li Li O O Li O Ga Li Li", "tags": "01101110110101000101001000100111001000011100110111111101000100000100111121112212122111121122111111222112222212221121222222121221111122122212111111111111111111", "positions_angstrom": [[2.528, 2.356, 7.89], [2.613, 8.313, 11.049], [0.438, 0.216, 10.449], [9.384, 2.866, 5.617], [5.337, 10.484, 17.117], [1.072, 6.155, 10.848], [7.659, 2.842, 15.748], [5.701, 1.542, 8.276], [4.162, 1.606, 10.311], [1.569, 7.51, 10.086], [9.777, 0.232, 5.887], [9.161, 7.132, 11.919], [1.121, 2.605, 8.664], [7.543, 1.693, 14.615], [4.651, 5.591, 5.348], [5.046, 5.304, 8.502], [5.757, 1.38, 6.663], [9.896, 9.631, 9.884], [10.267, 6.33, 7.703], [0.056, 1.703, 12.631], [6.161, 8.542, 8.005], [0.676, 4.146, 8.508], [4.679, 7.691, 12.673], [8.3, 8.687, 6.336], [2.06, 7.514, 8.488], [2.782, 2.344, 6.272], [4.373, 10.175, 12.344], [6.246, 7.569, 5.562], [6.214, 5.723, 7.47], [8.634, 9.583, 10.887], [0.166, 8.257, 10.007], [9.984, 5.821, 11.298], [2.756, 3.814, 5.584], [6.211, 10.37, 6.188], [6.579, 2.324, 10.777], [10.495, 1.789, 7.823], [9.468, 9.701, 8.342], [2.093, 6.323, 6.178], [4.251, 1.66, 6.05], [4.935, 9.024, 10.219], [1.257, 2.533, 10.264], [7.056, 7.541, 10.458], [6.706, 8.83, 6.508], [8.045, 3.649, 6.204], [4.095, 8.71, 11.574], [7.474, 2.527, 13.201], [3.29, 5.213, 6.166], [7.201, 8.693, 12.897], [2.402, 1.145, 12.151], [4.952, 6.565, 9.515], [3.981, 1.222, 11.876], [5.311, 3.963, 9.354], [6.277, 4.592, 12.314], [2.124, 6.727, 14.284], [1.117, 7.121, 7.217], [6.25, 3.01, 12.246], [1.428, 1.684, 5.623], [7.371, 4.934, 5.376], [9.78, 4.975, 8.469], [1.016, 1.402, 11.368], [6.162, 5.963, 5.865], [6.855, 2.518, 6.227], [9.676, 9.382, 6.771], [8.59, 4.231, 7.644], [10.389, 1.69, 6.191], [5.845, 7.958, 9.456], [3.717, 4.89, 7.696], [0.492, 8.458, 6.526], [8.028, 8.249, 11.609], [9.214, 5.402, 9.902], [5.442, 2.363, 9.624], [1.945, 5.338, 15.183], [3.575, 9.056, 22.652], [3.623, 4.131, 17.197], [1.97, 5.67, 16.834], [3.75, 9.195, 15.129], [1.826, 2.655, 22.222], [1.826, 7.904, 22.22], [6.977, 4.169, 17.15], [7.078, 6.615, 22.589], [3.569, 0.249, 18.96], [3.575, 5.24, 21.122], [5.326, 7.904, 22.221], [2.063, 2.975, 16.887], [5.242, 2.931, 16.934], [7.186, 2.747, 18.574], [8.96, 8.216, 16.922], [0.079, 10.491, 21.121], [8.852, 0.229, 17.118], [0.091, 5.581, 18.92], [0.074, 3.806, 22.646], [5.325, 9.371, 20.832], [1.776, 1.796, 18.453], [5.302, 1.586, 18.503], [7.208, 9.49, 17.27], [0.066, 9.495, 17.381], [5.349, 6.696, 18.572], [6.521, 8.384, 15.657], [0.077, 6.616, 22.588], [3.577, 1.366, 22.594], [1.826, 4.12, 20.83], [5.683, 9.274, 14.149], [3.47, 9.638, 17.235], [8.828, 9.375, 20.828], [1.828, 1.393, 20.64], [8.829, 6.646, 20.634], [8.826, 2.653, 22.215], [0.077, 9.058, 22.646], [8.865, 1.596, 18.603], [7.073, 3.804, 22.642], [5.323, 1.392, 20.634], [7.077, 1.365, 22.585], [8.887, 6.696, 18.433], [1.769, 6.804, 18.471], [5.326, 6.643, 20.637], [6.335, 0.588, 14.597], [5.324, 2.654, 22.216], [8.825, 4.123, 20.827], [8.832, 1.395, 20.632], [0.075, 5.24, 21.12], [1.828, 6.642, 20.637], [7.076, 10.488, 21.12], [10.411, 2.734, 18.304], [3.576, 3.807, 22.648], [0.632, 9.514, 14.62], [7.075, 5.24, 21.12], [3.576, 10.489, 21.126], [7.095, 5.437, 19.004], [5.408, 5.51, 16.975], [1.72, 8.281, 16.795], [3.541, 5.481, 18.942], [1.765, 0.272, 17.067], [1.829, 9.368, 20.828], [8.827, 7.906, 22.217], [7.055, 0.218, 19.004], [3.576, 6.615, 22.592], [0.076, 1.365, 22.592], [5.324, 4.121, 20.826], [0.144, 8.062, 18.773], [7.076, 9.056, 22.645], [4.833, 2.292, 12.723], [3.614, 2.756, 18.843], [6.951, 7.954, 18.505], [8.86, 0.783, 14.621], [0.638, 4.5, 14.934], [3.764, 7.972, 18.301], [0.075, 0.241, 19.022], [2.065, 8.406, 14.921], [0.235, 3.627, 13.436], [8.06, 7.123, 15.66], [8.156, 4.427, 13.016], [9.822, 4.657, 12.327], [8.436, 5.562, 16.802], [5.87, 6.136, 11.516], [3.425, 4.664, 15.083], [10.394, 0.436, 13.909], [0.371, 3.981, 16.822], [4.008, 6.06, 13.847]]}, "structure_after_r2SCAN": {"cell_angstrom": [10.5, 10.5, 28.0], "elements": "O O O O O O O O O Si O O Si Si O Si Si Si O O O O O O O Si O O O O O Si O O O O O O O O O O Si Si Si O Si O O O Si O O O Si Si O O Si Si Si O Si O Si Si O O Si O Si Si O Hf O O Hf Hf Hf O O Hf Hf O O O O Hf O O O O Hf Hf Hf Hf Hf O O O O Hf Hf O O O Hf O Hf O O O Hf Hf O O Hf O O Hf O Hf O O O Hf Hf O O O O O O Hf O O O O O O O O O O O O O Ga Li Li Li O O Li O Ga Li Li", "tags": "01101110110101000101001000100111001000011100110111111101000100000100111121112212122111121122111111222112222212221121222222121221111122122212111111111111111111", "positions_angstrom": [[2.528, 2.356, 7.89], [2.602, 8.31, 11.027], [0.471, 0.158, 10.427], [9.384, 2.866, 5.617], [5.369, 10.191, 17.092], [1.075, 6.129, 10.848], [7.736, 2.587, 15.755], [5.701, 1.542, 8.276], [4.178, 1.578, 10.311], [1.562, 7.485, 10.084], [9.777, 0.232, 5.887], [9.173, 7.093, 11.909], [1.121, 2.605, 8.664], [7.554, 1.496, 14.577], [4.651, 5.591, 5.348], [5.046, 5.304, 8.502], [5.757, 1.38, 6.663], [9.9, 9.597, 9.882], [10.267, 6.33, 7.703], [0.057, 1.588, 12.638], [6.161, 8.542, 8.005], [0.676, 4.146, 8.508], [4.656, 7.594, 12.626], [8.3, 8.687, 6.336], [2.06, 7.514, 8.488], [2.782, 2.344, 6.272], [4.357, 10.117, 12.347], [6.246, 7.569, 5.562], [6.214, 5.723, 7.47], [8.644, 9.55, 10.89], [0.149, 8.21, 9.979], [9.993, 5.778, 11.307], [2.756, 3.814, 5.584], [6.211, 10.37, 6.188], [6.589, 2.315, 10.775], [10.495, 1.789, 7.823], [9.468, 9.701, 8.342], [2.093, 6.323, 6.178], [4.251, 1.66, 6.05], [4.952, 8.999, 10.23], [1.217, 2.501, 10.266], [7.09, 7.499, 10.403], [6.706, 8.83, 6.508], [8.045, 3.649, 6.204], [4.089, 8.664, 11.568], [7.474, 2.415, 13.209], [3.29, 5.213, 6.166], [7.155, 8.596, 12.837], [2.412, 1.11, 12.12], [4.934, 6.564, 9.503], [3.993, 1.169, 11.874], [5.313, 3.957, 9.347], [6.308, 4.535, 12.374], [2.145, 6.476, 14.277], [1.117, 7.121, 7.217], [6.261, 2.949, 12.268], [1.428, 1.684, 5.623], [7.371, 4.934, 5.376], [9.78, 4.975, 8.469], [1.016, 1.347, 11.361], [6.162, 5.963, 5.865], [6.855, 2.518, 6.227], [9.676, 9.382, 6.771], [8.59, 4.231, 7.644], [10.389, 1.69, 6.191], [5.853, 7.938, 9.453], [3.717, 4.89, 7.696], [0.492, 8.458, 6.526], [8.035, 8.197, 11.579], [9.222, 5.37, 9.909], [5.446, 2.358, 9.631], [1.968, 5.084, 15.18], [3.609, 8.747, 22.64], [3.657, 3.838, 17.182], [2.02, 5.401, 16.825], [3.77, 8.932, 15.107], [1.86, 2.346, 22.21], [1.86, 7.596, 22.208], [7.004, 3.89, 17.156], [7.112, 6.306, 22.577], [3.601, -0.054, 18.945], [3.609, 4.932, 21.11], [5.36, 7.595, 22.209], [2.078, 2.704, 16.888], [5.284, 2.641, 16.925], [7.224, 2.449, 18.561], [8.992, 7.931, 16.934], [0.114, 10.182, 21.109], [8.898, -0.044, 17.069], [0.125, 5.281, 18.893], [0.108, 3.497, 22.634], [5.359, 9.062, 20.821], [1.812, 1.502, 18.447], [5.341, 1.289, 18.488], [7.253, 9.208, 17.256], [0.096, 9.209, 17.388], [5.369, 6.4, 18.565], [6.596, 8.18, 15.582], [0.111, 6.308, 22.576], [3.611, 1.057, 22.583], [1.861, 3.811, 20.818], [5.685, 9.117, 14.159], [3.498, 9.352, 17.222], [8.862, 9.066, 20.817], [1.862, 1.084, 20.628], [8.863, 6.337, 20.622], [8.86, 2.344, 22.203], [0.111, 8.749, 22.634], [8.903, 1.302, 18.591], [7.107, 3.495, 22.63], [5.357, 1.083, 20.622], [7.111, 1.056, 22.574], [8.92, 6.399, 18.422], [1.798, 6.51, 18.465], [5.36, 6.334, 20.625], [6.301, 0.448, 14.559], [5.358, 2.345, 22.204], [8.859, 3.814, 20.815], [8.866, 1.086, 20.621], [0.11, 4.931, 21.108], [1.863, 6.333, 20.625], [7.11, 10.179, 21.108], [10.446, 2.439, 18.317], [3.61, 3.498, 22.636], [0.694, 9.31, 14.502], [7.109, 4.931, 21.108], [3.61, 10.18, 21.114], [7.122, 5.136, 18.989], [5.436, 5.23, 16.954], [1.73, 8.012, 16.757], [3.574, 5.179, 18.93], [1.793, -0.006, 17.052], [1.863, 9.06, 20.816], [8.861, 7.598, 22.205], [7.101, -0.086, 18.983], [3.61, 6.306, 22.58], [0.11, 1.056, 22.58], [5.358, 3.812, 20.814], [0.187, 7.768, 18.766], [7.111, 8.747, 22.634], [4.837, 2.241, 12.724], [3.654, 2.456, 18.822], [6.956, 7.656, 18.456], [8.83, 0.52, 14.502], [0.648, 4.262, 14.941], [3.79, 7.676, 18.264], [0.102, -0.056, 19.013], [2.072, 8.165, 14.896], [0.204, 3.485, 13.409], [8.104, 6.859, 15.666], [8.18, 4.332, 13.056], [9.834, 4.606, 12.33], [8.456, 5.291, 16.788], [5.864, 6.124, 11.618], [3.444, 4.406, 15.057], [10.408, 0.233, 13.857], [0.393, 3.697, 16.833], [3.972, 5.844, 13.823]]}, "run_times": ["melt and quench of 2 cells with the learned potential PET-MAD, 64 runs (158 atoms): 2,067 to 6,569 s each on 4 vCPUs (AMD EPYC, Intel Xeon).", "r²SCAN relaxation, 126 runs (158 atoms): 96 to 869 s each on 16 vCPUs (AMD EPYC, Intel Xeon).", "HSE06 single point, 4 runs (158 atoms): 362 to 880 s each on 16 vCPUs (AMD EPYC, Intel Xeon)."]}